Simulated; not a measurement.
{"formula": "Cs2RbGe2Br7", "space_group": "C2/m", "property": "point defect", "of": {"defect": "Br vacancy", "site": ["Br", "2b", 0, 0.5, 0]}, "method": {"name": "r²SCAN+rVV10 supercell at one k-point, searched from several starting structures in PBEsol, corrected for its size, and set against HSE06's band edges", "program": "VASP 6.6.1, with our DFT code for the band edges and the permittivity, and pydefect 0.10.1 for the correction", "known_error": "Seven anion vacancies' levels were 0.6 eV from measured ones on average; formation energies were 0.5 eV off for Schottky and Frenkel pairs, nearly all in halides, and a like calculation of neutral oxygen vacancies was 0.8 eV off."}, "notes": ["Charges from +1 to −3 were calculated, in a supercell of 48 atoms whose images lie 11.0 Å apart. There, at one mean-value k-point, away from Γ, VASP relaxed 17 defect structures with PBEsol, and then, with r²SCAN+rVV10, the best at each charge that the defect held. A relaxation stops, often at its first step in the second functional, once it is predicted to gain under 4 meV more in the first or 8 meV in the second, and that gain is counted. One that runs out of steps may have up to 50 meV left. The size correction (after Kumagai and Oba) uses a static permittivity of 19 to 29 by axis. Of three sites it is on the one that is lowest at a charge of +1, by 0.20 and 0.39 eV in PBEsol. Its other charges were started only there, and on another site its levels may differ.", "The remaining notes are on the crystal's structure and ground state.", "The gap of a halide in r²SCAN+rVV10 is typically 25 to 35% too narrow, by our tests."], "caution": "Some of these results are doubtful; see the notes after them.", "structure": {"cell": {"a": 7.816, "b": 7.761, "c": 14.751, "beta": 104.49}, "sites": [["Cs", "4i", 0.179, 0, 0.3608], ["Rb", "2a", 0, 0, 0], ["Ge", "4i", 0.388, 0, 0.8049], ["Br", "2b", 0, 0.5, 0], ["Br", "4i", 0.3012, 0, 0.611], ["Br", "8j", 0.1673, 0.2425, 0.8144]], "relaxed_in": "r²SCAN+rVV10", "starting_structure": "a calculated one from the Alexandria database"}, "values": {"host_band_gap_eV": 1.77, "stable_charges": [1, 0, -1], "further_charges_may_be_stable": true, "transition_levels": [{"charges": "+1/0", "above_valence_band_eV": 1.04, "below_conduction_band_eV": 0.72, "kind": "electron localised at the defect"}, {"charges": "0/-1", "above_valence_band_eV": 1.06, "below_conduction_band_eV": 0.7}], "formation_energy_with_fermi_level_at_valence_band_top_eV": {"+1": 0.28, "0": 1.32, "-1": 2.38}, "formation_energy_with_fermi_level_in_mid_gap_eV": 1.16, "growth_for_these_energies": {"chemical_potentials_from_elements_at_0_K_eV": {"Br": -1.04}, "in_equilibrium_with": ["the phases into which the crystal would decompose, in its place", "elemental Ge", "solid CsGeBr₃ from the Materials Project", "solid CsBr from the Materials Project"]}, "unpaired_electrons": {"+1": 0, "0": 1, "-1": 0}, "capture_of_a_carrier": {"charge_before": 0, "captures": "hole", "zero_phonon_line_eV": 1.04, "relaxation_energy_eV": 1.26, "mean_phonon_energy_meV": null, "huang_rhys_factor": null, "classical_barrier_to_nonradiative_capture_eV": null, "emission_peak_if_radiative_eV": null, "emission_width_at_300_K_eV": null}}, "ground_state": {"method": "r²SCAN+rVV10", "program": "our DFT code", "energy_above_hull_meV_per_atom": 22, "magnetic_order": "none"}, "notes_on_the_results": {"notes": ["Aligned by the mean electrostatic potential, HSE06's valence-band top lies 0.18 eV below r²SCAN+rVV10's, and its conduction-band bottom 0.19 eV above r²SCAN+rVV10's, whose gap is 1.40 eV with the supercell's settings. Unless it is said below, a deep level stays put while those edges move, so its depth changes by that edge's shift.", "At the level (+1/0) the electron is localised on a single Ge (one with 5 Br neighbours). Its energy is taken from the orbital that it fills, in the distorted cell with that orbital empty, since r²SCAN would spread it out, and moves with the conduction-band bottom from r²SCAN to HSE06.", "At a charge of +1, its 2 nearest Ge (at first 2.79 Å away) move about 0.1 Å outwards. At a charge of −1, one Ge atom nearby moves 1.4 Å towards the site, and then has 2 Br at 2.55 Å and 1 Ge at 2.80 Å, while one other Ge atom moves 1.4 Å towards the site. At a charge of −3, one Ge atom nearby moves 1.8 Å towards the site, and then has 1 Ge at 2.25 Å and 1 Br at 2.66 Å, while one other Ge atom moves 1.6 Å towards the site. At a charge of 0 the defect has the localised electron. 64% of its orbital is on one Ge, with 15% in all on two Br nearby. The Ge's 5 bonds to Br, of 2.55 to 2.92 Å, change by between −0.14 and +2.00 Å. The Ge moves 1.65 Å relative to those neighbours. A bond breaks between one Br and one Ge, which part from 2.55 to 4.55 Å.", "By these energies the crystal can't form from Br₂ at 1000 K and 1 bar (−1.08 eV for Br), so, of the growths that its competing phases allow, the one that needs the least of that gas is taken, whether or not it is the best. These energies put the crystal 23 meV per atom above its competing phases of other formulas, which is within the functional's error, so it is taken as level with them, which narrows the chemical potentials' range or fixes them.", "At a charge of 0 the defect can capture a hole from the valence-band top, which frees 1.04 eV. The atoms then rearrange, by 18.4 amu^½ Å in mass-weighted distance, and give 1.26 eV to phonons, which is more than that, so it gives off no light. Of that relaxation, 0.26 eV is the correction for the cell's size, mostly for the ions' polarisation beyond it. The motion and its forces are only those within the cell. An atom moves by 1.5 Å or more, so that distance is too long if a like site lies nearer. By the forces that set off that motion, the phonons' mean energy is 9 meV, and so the Huang–Rhys factor is 144. The two states' parabolas cross 0.01 eV up, which is the classical barrier to capture without light. Any error in HSE06's gap passes into these energies. One pair of parabolas doesn't describe so long a move, so the phonons' energy, the Huang–Rhys factor and the barrier can't be trusted. In our tests in GaN, this method's emission peaks were 0.15 to 0.9 eV too low.", "At a charge of −3 the defect has more electrons than its kind usually holds. The extra electrons may be trapped on the host's atoms beside it, and no run shows whether they would be lower if trapped far away.", "A charge more negative than −1 would be unusual for this defect, and isn't counted. Whether a charge more negative than −1 is stable isn't known, since that turns on an energy that this method can't give.", "These numbers aren't settled, and are only for information. With the Fermi level at the valence-band top, the formation energy came out at 4.11 eV at a charge of −2 and 5.80 eV at −3. Counted from the valence-band top, the runs put the level (−1/−3) at 1.71 eV.", "The charge 0 is stable by only 0.01 eV, which is within this method's error, so it may not be stable at all. Only the nearest neighbours are listed, so longer bonds may be left out."]}, "run_times": {"this_property": ["Our DFT code, r²SCAN single point, 2 runs (12 atoms): 13 s (24 k-points) and 27 s (96 k-points) on 4 vCPUs (Intel Xeon).", "Our DFT code, r²SCAN single point with band energies (12 atoms, 24 k-points, bands at 78 k-points): 15 s on 16 vCPUs (Intel Xeon).", "Our DFT code, r²SCAN single point with band energies, 3 runs (12 atoms): from 19 s (48 k-points, bands at 4 k-points) to 24 s (24 k-points, bands at 30 k-points) on 4 vCPUs (Intel Xeon), summing to 66 s.", "Our DFT code, HSE06 single point (12 atoms, 48 k-points): 2.2 min on 32 vCPUs (Intel Xeon).", "Our DFT code, r²SCAN DFPT Γ-point phonons, permittivity and Born charges with their ground state (12 atoms, 72 k-points, 432-point k-mesh for the density and further k-points of its own for the field's response): 6.2 min on 16 vCPUs (Intel Xeon).", "Our DFT code, r²SCAN DFPT Γ-point phonons with their ground state (12 atoms, 243 k-points): 2.9 min on 16 vCPUs (Intel Xeon).", "pydefect, finite-size charge corrections, 22 runs: 2 to 3 s each on 4 vCPUs, summing to 50 s.", "Its runs, timed or not, include those on the perfect crystal, and any on an element, but not those behind its hull of competing phases."]}}